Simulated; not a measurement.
{"material": "A free film of tetragonal (P4₂/nmc) Hf0.5Zr0.5O2 with (112) faces, 8 layers of cations thick, at its crystal's own lattice, with 2 × (H2O taken up) on each face of the cell", "series": ["A free film of tetragonal (P4₂/nmc) Hf0.5Zr0.5O2 with (112) faces, 8 layers of cations thick, at its crystal's own lattice, with both faces ended alike. What changes is the ending.", "A free film of a compound in the phase tetragonal (P4₂/nmc) with (112) faces, 8 layers of cations thick, at its crystal's own lattice, with 2 × (H2O taken up) on each face of the cell. What changes is the compound.", "A free film of Hf0.5Zr0.5O2 with faces that come from the fluorite cube's {110}, 8 layers of cations thick, at its crystal's own lattice, with 2 × (H2O taken up) on each face of the cell. What changes is the phase and its face.", "A free film of tetragonal (P4₂/nmc) Hf0.5Zr0.5O2 with (112) faces, 8 layers of cations thick, at its crystal's own lattice, with n × (H2O taken up) on each face of the cell. What changes is the number n."], "method": "Plane-wave PAW DFT in VASP 6.6.1, with static nuclei and a 600 eV cutoff, on a neutral periodic film of Hf8Zr8O36H8 with 14 Å of vacuum and a dipole correction. It was cut from the crystal's r²SCAN+rVV10 structure (indexed on a cell of 3.580, 3.580 and 5.181 Å at 90.0°, 90.0° and 90.0°), with a face of 5.062 × 7.243 Å at 90.0°. Hf and Zr fill alternate planes, which cross the film. Energies are on a 2×1 k-mesh that is shifted off Γ. Levels are on a 2×2 one with Γ, which can miss a band's edge, and so are HSE06's energies, as differences from r²SCAN+rVV10's. One-shot HSE06 is HSE06's energy and levels on r²SCAN+rVV10's orbitals, without self-consistency. There is no vibrational energy, substrate or electrode. The learned potential PET-MAD, with an electrostatic term of ours, relaxed 603 arrangements of a face on 1 cut of the crystal, with the inside held, and then 90 whole films. It also relaxed 14 starts made from the forms that like films take at another thickness or strain, in a smaller cell or in a like compound, or from its own with Hf and Zr exchanged. This film comes from such a start. With steps from PET-MAD, r²SCAN+rVV10 relaxed 8 structures, and this is the lowest that keeps the phase. The others ended +0.03, +0.18, +0.33, -0.53, -1.27, -1.30 and -1.33 eV from it. One that only DFT keeps may have little or no barrier against leaving its phase. No larger cell was searched, and no other phase unless this film or a like one fell into it. Every atom was free, with no symmetry. The other functionals' values are single points on that structure and on its crystal's. By our own marks, a film keeps its phase if at most a twentieth of its middle layers' bonds break, as few are new, and as vectors they lie within 0.3 Å of the crystal's on average, and keep 40% of the differences between their lengths. A bond that moves by over 1.2 Å counts as broken.", "known_errors": ["r²SCAN+rVV10's adsorption energies of water, with no vibrations, against 10 heats measured on oxides' powders: 39% off on average (our mark is 25%), and 10 are too large in size; the changes between them are 59% off (mark 50%), and 26 of 33 go the right way. This missed our marks.", "r²SCAN+rVV10's adsorption energies of water and ammonia, with no vibrations, against 6 from thermal desorption off single faces of TiO2 and MgO: 24% off on average (our mark is 25%), and 5 are too large in size; the changes between them are 40% off (mark 50%), and 6 of 6 go the right way. This met our marks.", "r²SCAN+rVV10's surface energies with water, against 7 measured on powders: 62% off on average (our mark is 25%), and 0 are too large in size; the changes between them are 92% off (mark 50%), and 13 of 17 go the right way. This missed our marks.", "The crystals' ionisation energies in HSE06, one-shot or self-consistent, against 9 from photoemission on oxides and GaN: 7% off on average (our mark is 10%), and 3 are too large in size; the changes between them are 71% off (mark 50%), and 24 of 27 go the right way. This missed our marks.", "A search with twice the effort, from another seed, found a lower form, by over 0.02 J/m², in 3 of 34 films with an ending or moved ions that keep their phase. The largest gain was 0.09 J/m², or 8% of their mean surface energy.", "The records give the forms so found, but a film with no such start may have missed as much.", "With hydrogen on the faces, the levels depend on which of several nearly tied arrangements is lowest. In 33 of our first 94 watered films with several forms, those within 0.1 eV of each other differed by over 0.5 eV in the vacuum's step, and by up to 1.9 eV, or 30% of an ionisation energy.", "In PBEsol, Quantum ESPRESSO's energies for each area differ from VASP's by 1.1% on average, in 82 of our bare films.", "On average over the 306 of our bare Hf0.5Zr0.5O2 films that had both, one-shot HSE06 differs from self-consistent HSE06 by 0.2% in the energy for each area, +0.05 eV (+0.6%) in the ionisation energy and +0.13 eV (+2.4%) in the gap."], "doubts": ["Some of these results are doubtful; see the notes after them."], "thickness_at_the_crystal's_density_nm": 1.45, "r²SCAN+rVV10_phase": "Of the 96 bonds that its middle has as cut, it has broken 2, and it has made 0 new. As vectors they lie 0.15 Å from the crystal's, and have 102% of the differences between their lengths. The coordination there is 6.6. So it keeps its phase. It is only metastable, as another film that was found lies 1.33 eV a cell (83 meV per cation) lower in r²SCAN+rVV10, at the same lattice. Of the 96 bonds that that one's middle has as cut, it has broken 12, and it has made 0 new. As vectors they lie 0.52 Å from the crystal's, and have 126% of the differences between their lengths. The coordination there is 6.8. So it has left its phase, as it was cut. Of the compound's crystals that we calculated, each turned and strained to fit, the nearest to its middle is polar orthorhombic (Pca2₁), with the atoms a root-mean-square 0.05 Å off, and the next is tetragonal (P4₂/nmc), at 0.39 Å.", "energies": {"about": "The film's energy over that of its crystal and the gases, for the area of its two faces, so it's their mean. The cell takes up 4 H2O, as free molecules at 0 K.", "surface_energy_J_per_m2": {"r²SCAN+rVV10": 0.305, "r²SCAN": 0.16, "PBEsol": 0.154, "LDA": 0.116, "one-shot HSE06": 0.161, "spread_as_percent_of_the_main_value": 62}, "the_compound's_usual_phase": "monoclinic (P2₁/c)", "the_film's_energy_over_that_phase's_crystal_and_the_gases_meV_per_cation": {"r²SCAN+rVV10": 182.0, "r²SCAN": 159.9, "PBEsol": 150.7, "LDA": 118.0, "one-shot HSE06": 171.9}, "its_own_crystal's_part_of_that_meV_per_cation": {"r²SCAN+rVV10": 94.9, "r²SCAN": 114.1, "PBEsol": 106.6, "LDA": 84.7, "one-shot HSE06": 125.9}, "coverage": "5.45 × (H2O taken up) per nm²", "energy_of_the_change_from_the_bare_film_eV": {"for": "each (H2O taken up)", "r²SCAN+rVV10": -1.682, "r²SCAN": -1.562, "PBEsol": -1.445, "LDA": -1.738, "one-shot HSE06": -1.408, "methods_agree_on_the_sign": "yes"}}, "r²SCAN+rVV10_stress": {"about": "The film's stress beyond its crystal's, as the mean of its two faces. It's positive where a face would shrink, and x is along the cell's first axis.", "surface_stress_N_per_m": {"xx": -1.66, "yy": 4.02, "xy": -0.41}}, "levels_eV": {"the_top's_vacuum_over_the_bottom's": {"r²SCAN+rVV10": -0.46, "r²SCAN": -0.46, "PBEsol": -0.42, "LDA": -0.37}, "about_the_edges": "Against the vacuum beside each face. The film's own edges are its last filled and first empty levels, wherever in the film they lie. The crystal's edges are those of the bulk, placed by the mean potential at the middle layers' cations, so they leave out surface states and confinement.", "the_film's_own_edges": {"r²SCAN+rVV10": {"top": {"ionisation_energy": 5.84, "electron_affinity": 1.54}, "bottom": {"ionisation_energy": 6.29, "electron_affinity": 1.99}, "gap": 4.3}, "one-shot HSE06": {"top": {"ionisation_energy": 6.58, "electron_affinity": 1.03}, "bottom": {"ionisation_energy": 7.04, "electron_affinity": 1.48}, "gap": 5.56}}, "the_crystal's_edges": {"r²SCAN+rVV10": {"top": {"ionisation_energy": 6.49, "electron_affinity": 1.68}, "bottom": {"ionisation_energy": 6.95, "electron_affinity": 2.13}, "gap": 4.82}, "one-shot HSE06": {"top": {"ionisation_energy": 7.2, "electron_affinity": 1.16}, "bottom": {"ionisation_energy": 7.66, "electron_affinity": 1.62}, "gap": 6.04}}}, "r²SCAN+rVV10_structure": {"about": "Coordinations are Hoppe's effective ones, with their weighted bond lengths. An anion's charge is Bader's, with its hydrogens'. A face's anions are those down to 1.2 Å under its outer layer of cations.", "space_group_within_0.05_A": "P1", "its_cut_leaves_two_like_faces": true, "the_crystal": {"coordination": 6.7, "bond_A": 2.15, "bader_charge_e": 2.68, "anions": ["8 O on 4 cations at 2.22 Å, -1.34 e"]}, "layers_of_cations_from_the_top": {"coordination": [6.4, 6.2, 6.9, 6.5, 6.5, 6.5, 6.2, 5.9], "bond_A": [2.147, 2.114, 2.16, 2.142, 2.139, 2.144, 2.121, 2.099], "bader_charge_e": [2.68, 2.66, 2.69, 2.68, 2.68, 2.68, 2.68, 2.68]}, "spacings_between_them_A": [1.67, 1.888, 1.801, 1.828, 1.786, 1.912, 1.693], "their_changes_from_the_crystal's_percent": [-7.8, 4.3, -0.5, 1.0, -1.3, 5.6, -6.5], "each_face's_anions_and_any_foreign_ones_inside": {"top": ["3 O on 3 cations at 2.12 Å, -1.31 e", "1 OH on 1 cation at 2.06 Å, -0.68 e", "1 OH on 2 cations at 2.32 Å, -0.73 e", "1 OH2 on 1 cation at 2.24 Å, +0.03 e"], "bottom": ["2 O on 3 cations at 2.09 Å, -1.31 e", "2 OH on 1 cation at 1.99 Å, -0.67 e", "1 OH on 2 cations at 2.26 Å, -0.70 e", "1 OH on 3 cations at 2.31 Å, -0.70 e"]}, "cell_A": [[5.062, 0.0, 0.0], [0.0, 7.243, 0.0], [0.0, 0.0, 31.8]], "fractional_positions": {"H": "0.1065 0.3469 0.7801; 0.0810 0.8533 0.7798; 0.9590 0.0512 0.7676; 0.3744 0.6175 0.7256; 0.8912 0.7578 0.2662; 0.1276 0.2887 0.2658; 0.4095 0.6587 0.2248; 0.5630 0.1353 0.2199", "O": "0.9415 0.9121 0.7642; 0.9882 0.2757 0.7630; 0.1849 0.6175 0.7213; 0.7193 0.0966 0.7029; 0.7261 0.5788 0.6948; 0.1996 0.0692 0.6940; 0.2416 0.3690 0.6523; 0.2151 0.7910 0.6432; 0.7164 0.8602 0.6426; 0.7398 0.3084 0.6370; 0.2777 0.1046 0.5934; 0.7781 0.5935 0.5910; 0.2754 0.5463 0.5808; 0.7982 0.0641 0.5752; 0.2746 0.8429 0.5367; 0.7631 0.3537 0.5331; 0.2590 0.2976 0.5238; 0.7686 0.7911 0.5235; 0.2613 0.5983 0.4772; 0.7552 0.0883 0.4770; 0.2574 0.0332 0.4673; 0.7641 0.5429 0.4646; 0.2875 0.3272 0.4252; 0.7660 0.8391 0.4190; 0.7752 0.2766 0.4081; 0.2686 0.7911 0.4078; 0.2806 0.0992 0.3618; 0.7445 0.5792 0.3614; 0.2419 0.5151 0.3537; 0.7859 0.0226 0.3481; 0.2989 0.8127 0.3106; 0.7158 0.3162 0.3064; 0.2215 0.2721 0.2919; 0.7901 0.7490 0.2918; 0.3820 0.5519 0.2422; 0.5803 0.0379 0.2401", "Zr": "0.9622 0.3282 0.6995; 0.5124 0.5821 0.6397; 0.0101 0.8296 0.5856; 0.5111 0.0735 0.5298; 0.0079 0.3132 0.4720; 0.5068 0.5588 0.4146; 0.0166 0.7936 0.3567; 0.5096 0.0500 0.3016", "Hf": "0.9588 0.8447 0.6955; 0.4770 0.0917 0.6503; 0.0062 0.3243 0.5856; 0.5074 0.5728 0.5281; 0.0005 0.8153 0.4710; 0.5019 0.0620 0.4160; 0.9830 0.2957 0.3536; 0.4894 0.5475 0.3023"}}, "notes_on_the_results": {"doubts": ["Any faces with which it leaves its phase are passed over, so its faces needn't be those that it has at other thicknesses.", "No barrier towards the lower film was calculated, so this one may only rest on a shoulder on the way there.", "The bare film leaves this phase, so the energy of the change from it includes that, and is only rough. "]}, "run_times": ["a crystal's r²SCAN+rVV10 relaxation in VASP, with steps from PET-MAD, 5 runs (12 to 24 atoms): 246 to 776 s each on 16 vCPUs (AMD EPYC, Intel Xeon).", "a search of the faces with the learned potential PET-MAD, 5 runs (48 to 60 atoms): 271 to 702 s each on 16 vCPUs (AMD EPYC, Intel Xeon).", "a film's r²SCAN+rVV10 relaxation in VASP, with steps from PET-MAD, 24 runs (48 to 60 atoms): 244 to 2,304 s each on 16 vCPUs (AMD EPYC, Intel Xeon).", "relaxations with the learned potential PET-MAD, 7 runs (48 to 60 atoms): 68 to 154 s each on 8 vCPUs (AMD EPYC, Intel Xeon).", "a film's single points in VASP, in r²SCAN+rVV10, r²SCAN, PBEsol and the LDA, with Bader's charges by critic2, 2 runs (48 to 60 atoms): 567 to 838 s each on 16 vCPUs (AMD EPYC).", "a film's one-shot HSE06 single point in VASP, after one in r²SCAN+rVV10, 2 runs (48 to 60 atoms): 950 to 1,031 s each on 16 vCPUs (Intel Xeon).", "a crystal's single points in VASP, in r²SCAN+rVV10, r²SCAN, PBEsol and the LDA, with Bader's charges by critic2 (12 atoms): 160 s on 8 vCPUs (Intel Xeon).", "a crystal's one-shot HSE06 single point in VASP, after one in r²SCAN+rVV10, 3 runs (12 atoms): 203 to 254 s each on 8 vCPUs (AMD EPYC).", "a crystal's single points in VASP, in r²SCAN+rVV10, r²SCAN, PBEsol and the LDA, with Bader's charges by critic2, 2 runs (12 atoms): 192 to 322 s each on 16 vCPUs (AMD EPYC).", "a film's HSE06 single point in VASP, after one in r²SCAN+rVV10 (48 atoms): 4,397 s on 32 vCPUs (AMD EPYC).", "a crystal's HSE06 single point in VASP, after one in r²SCAN+rVV10 (12 atoms): 899 s on 32 vCPUs (AMD EPYC).", "a molecule's r²SCAN+rVV10 relaxation in VASP, and its single points in the other functionals (3 atoms): 457 s on 16 vCPUs (AMD EPYC)."]}